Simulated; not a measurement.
{"material": "Ir(111) on YAlO₃(001) (orthorhombic perovskite structure)", "family": "metal films on oxides and halides", "design": {"metal": "Ir(111)", "substrate": "YAlO3(001)"}, "interface": "Ir(111) on YAlO₃(001) (orthorhombic perovskite structure)", "metal_structure": "fcc", "model": "A clean film on a clean face, at 0 K. It is strained to a common cell with at least six of its atoms to a layer, and never to a smaller one or a multiple of that, even where the two lattices match, so it usually meets the face at many different sites. The work of adhesion is the work to part them, or twice the metal's surface energy if that is less. The contact angle follows from it by the Young–Dupré equation.", "method": "r²SCAN+rVV10 with PAW at 450 eV, in the DFT code. The learned potential PET-MAD searched for the face's reconstruction and the film's placing, and DFT relaxed the lowest that it found, with the ceramic's lower half held and the film's outer layers rigid. There is no dipole correction. Each material's crystal and surface energy, and an insulator's band edges, were calculated once beforehand, and aren't among this design's timed runs.", "check_against_measurements": {"summary": "The work of adhesion was compared with published wetting, mostly read at second hand (Harding 1970, Ogino 1973, Li 1992, Gladkikh 2015, and others). Nearly all is of liquid drops, whose works were divided by 0.78, the median ratio of the liquids' measured tensions to the calculated surface energies. On 46 pairs, changes were 0.73 J/m² off, against 0.84 for predicting none, but changes of substrate alone were no better than predicting none, and Fe, Co and Ni on silica came out about 1 J/m² too low. So the least change is supported only for a change of metal. A single contact angle, fitted to all pairs, does better, at 0.60. Pairs that reacted in the laboratory were left out, though some are allowed here, such as Ti on MgO. The angle was not scored, and the height and the barrier are unchecked. Three pairs that were found later, on Y₂O₃ and BaTiO₃, were missed by 0.4 to 0.6 J/m², and leave those figures nearly as they are. Only 16 of the listed crystals were compared, so the rest are unchecked, as are films of Sb, Bi and compounds.", "properties": {"work of adhesion": {"bar": "missed, with an error in a change of 0.73 J/m² where at most 0.45 was allowed, and 73% of signs right where 80% were needed", "least_change_taken_as_resolved": "0.8 J/m²"}}, "failed": {"a work of adhesion's change between two substrates": "an error in a change of 0.68 J/m², against a bar of 0.45 and 0.60 for predicting no change"}}, "work_of_adhesion_J_per_m2": 1.67, "work_to_part_J_per_m2": 1.67, "work_to_part_before_sides_relax_J_per_m2": 2.18, "work_to_part_by_PET_MAD_J_per_m2": 1.15, "given_back_as_sides_relax_J_per_m2": {"film": 0.11, "ceramic": 0.4}, "contact_angle_degrees": 115, "metal_surface_energy_J_per_m2": 2.91, "ceramic_surface_energy_mean_of_both_faces_J_per_m2": 2.05, "first_layer_above_highest_ceramic_atom_angstrom": 2.0, "first_layer_to_nearest_ceramic_atom": {"Ir–O": {"least_angstrom": 2.06, "mean_angstrom": 2.6, "film_atoms": 12, "film_atoms_near_the_least": 6, "near_means_within_angstrom": 0.35}, "Ir–Y": {"least_angstrom": 2.82, "mean_angstrom": 3.29, "film_atoms": 12, "film_atoms_near_the_least": 6, "near_means_within_angstrom": 0.35}, "Ir–Al": {"least_angstrom": 3.02, "mean_angstrom": 3.46, "film_atoms": 12, "film_atoms_near_the_least": 4, "near_means_within_angstrom": 0.35}}, "in_the_top_angstrom_of_a_cell_of_the_bare_face": "3 O, 2 Y and 2 Al", "area_angstrom2": 78.2, "film_principal_strains": [0.0451, -0.0207], "angle_as_laid_between_film_shortest_in_plane_bond_and_face_shortest_repeat_degrees": 0.0, "k_mesh": [5, 2, 1], "electron_barrier_with_HSE06_edges_eV": 3.84, "ceramic_HSE06_gap_on_its_mesh_eV": 7.38, "barrier_range_over_the_middle_atoms_eV": 0.56, "barrier_definition": "The bulk's HSE06 conduction edge, lined up on the electrostatic potential at the slab's middle atoms, less the slab's r²SCAN+rVV10 Fermi level. The range is the span of those atoms' line-ups. That span is between single sites of a thin, relaxed slab, and isn't the mean's error. In 173 test designs the innermost atoms alone moved the mean by at most about 0.25 eV.", "bulk_HSE06_and_r2SCAN_edges_seconds_on_16_CPUs": 37, "crystals": ["YAlO₃ is indexed in Pnma, with a = 5.310 Å, b = 7.362 Å, c = 5.168 Å, as DFT relaxed it. It started from the Materials Project's entry mp-3792, which PET-MAD relaxed first."], "structure_relaxed_by_PET_MAD": {"cell_angstrom": [[5.31, 0.0, 0.0], [0.0, 14.724, 0.0], [0.0, 0.0, 29.152]], "elements": ["O", "O", "O", "O", "O", "O", "Y", "Y", "Al", "Al", "Al", "Al", "Y", "Y", "O", "O", "O", "O", "O", "O", "O", "O", "O", "O", "O", "O", "Y", "Y", "Al", "Al", "Al", "Al", "Y", "Y", "O", "O", "O", "O", "O", "O", "O", "O", "O", "O", "O", "O", "Y", "Y", "Al", "Al", "Al", "Al", "Y", "Y", "O", "O", "O", "O", "O", "O", "O", "O", "O", "O", "O", "O", "Y", "Y", "Al", "Al", "Al", "Al", "Y", "Y", "O", "O", "O", "O", "O", "O", "Ir", "Ir", "Ir", "Ir", "Ir", "Ir", "Ir", "Ir", "Ir", "Ir", "Ir", "Ir", "Ir", "Ir", "Ir", "Ir", "Ir", "Ir", "Ir", "Ir", "Ir", "Ir", "Ir", "Ir", "Ir", "Ir", "Ir", "Ir", "Ir", "Ir", "Ir", "Ir", "Ir", "Ir", "Ir", "Ir", "Ir", "Ir", "Ir", "Ir", "Ir", "Ir", "Ir", "Ir", "Ir", "Ir", "Ir", "Ir"], "positions_angstrom": [[4.372, 0.128, 5.5], [4.372, 7.49, 5.5], [4.372, 3.552, 5.5], [4.372, 10.914, 5.5], [2.663, 5.521, 6.019], [2.663, 12.883, 6.019], [0.112, 1.84, 6.329], [0.112, 9.202, 6.329], [2.821, 14.673, 6.464], [2.821, 7.311, 6.464], [2.821, 3.731, 6.464], [2.821, 11.093, 6.464], [5.104, 5.521, 6.278], [5.104, 12.883, 6.278], [2.458, 1.84, 6.543], [2.458, 9.202, 6.543], [1.14, 3.955, 7.418], [1.14, 11.317, 7.418], [1.14, 7.088, 7.418], [1.14, 14.45, 7.418], [3.743, 7.078, 8.01], [3.743, 14.44, 8.01], [3.744, 3.965, 8.01], [3.744, 11.327, 8.01], [5.176, 1.84, 8.546], [5.176, 9.202, 8.546], [2.369, 5.521, 8.914], [2.369, 12.883, 8.914], [0.015, 14.723, 8.976], [0.015, 7.361, 8.976], [0.015, 3.682, 8.976], [0.015, 11.044, 8.976], [2.898, 1.84, 9.026], [2.898, 9.202, 9.026], [0.138, 5.521, 9.398], [0.138, 12.884, 9.398], [1.557, 3.358, 10.051], [1.557, 10.72, 10.051], [1.557, 0.323, 10.051], [1.557, 7.685, 10.051], [4.22, 0.318, 10.552], [4.216, 7.692, 10.542], [4.216, 3.351, 10.542], [4.218, 10.726, 10.552], [2.805, 5.522, 11.154], [2.788, 12.884, 11.147], [0.27, 1.86, 11.516], [0.27, 9.187, 11.513], [2.64, 14.719, 11.598], [2.663, 7.353, 11.605], [2.663, 3.692, 11.606], [2.64, 11.051, 11.596], [5.047, 5.522, 11.62], [5.012, 12.889, 11.574], [2.523, 1.835, 12.031], [2.522, 9.21, 12.033], [1.086, 3.985, 12.585], [1.048, 11.391, 12.584], [1.087, 7.058, 12.585], [1.053, 14.381, 12.59], [3.792, 7.033, 13.197], [3.704, 14.415, 13.206], [3.794, 4.014, 13.199], [3.7, 11.356, 13.21], [5.117, 1.84, 13.782], [5.113, 9.208, 13.775], [2.496, 5.527, 14.352], [2.399, 12.886, 14.351], [0.021, 14.7, 14.069], [0.098, 7.35, 14.122], [0.101, 3.701, 14.128], [0.019, 11.074, 14.061], [2.9, 1.818, 14.26], [2.9, 9.232, 14.263], [0.197, 5.524, 14.651], [-0.028, 12.886, 14.667], [1.692, 3.434, 15.01], [1.485, 10.796, 15.053], [1.495, 0.252, 15.06], [1.683, 7.619, 15.008], [-0.57, 3.062, 17.079], [2.093, 3.151, 17.039], [0.735, 5.536, 17.094], [-0.582, 7.964, 17.079], [3.458, 5.524, 17.142], [2.076, 7.953, 17.038], [0.904, 10.496, 17.046], [-0.464, 12.923, 16.97], [3.555, 10.452, 17.12], [2.212, 12.847, 17.218], [0.911, 0.596, 17.049], [3.575, 0.601, 17.102], [-0.462, 1.418, 19.247], [2.175, 1.487, 19.242], [0.799, 3.923, 19.272], [-0.521, 6.386, 19.311], [3.457, 3.873, 19.267], [2.122, 6.361, 19.264], [0.805, 8.855, 19.229], [-0.458, 11.272, 19.25], [3.449, 8.786, 19.254], [2.187, 11.248, 19.315], [0.852, 13.754, 19.296], [3.532, 13.699, 19.284], [-0.502, -0.147, 21.439], [2.154, -0.147, 21.439], [0.826, 2.307, 21.439], [-0.502, 4.761, 21.439], [3.481, 2.307, 21.439], [2.154, 4.761, 21.439], [0.826, 7.215, 21.439], [-0.502, 9.669, 21.439], [3.481, 7.215, 21.439], [2.154, 9.669, 21.439], [0.826, 12.123, 21.439], [3.481, 12.123, 21.439], [-0.502, 3.125, 23.652], [2.154, 3.125, 23.652], [0.826, 5.579, 23.652], [-0.502, 8.033, 23.652], [3.481, 5.579, 23.652], [2.154, 8.033, 23.652], [0.826, 10.487, 23.652], [-0.502, 12.941, 23.652], [3.481, 10.487, 23.652], [2.154, 12.941, 23.652], [0.826, 0.671, 23.652], [3.481, 0.671, 23.652]]}, "structure_relaxed_by_DFT": {"cell_angstrom": [[5.31, 0.0, 0.0], [0.0, 14.724, 0.0], [0.0, 0.0, 29.152]], "elements": ["O", "O", "O", "O", "O", "O", "Y", "Y", "Al", "Al", "Al", "Al", "Y", "Y", "O", "O", "O", "O", "O", "O", "O", "O", "O", "O", "O", "O", "Y", "Y", "Al", "Al", "Al", "Al", "Y", "Y", "O", "O", "O", "O", "O", "O", "O", "O", "O", "O", "O", "O", "Y", "Y", "Al", "Al", "Al", "Al", "Y", "Y", "O", "O", "O", "O", "O", "O", "O", "O", "O", "O", "O", "O", "Y", "Y", "Al", "Al", "Al", "Al", "Y", "Y", "O", "O", "O", "O", "O", "O", "Ir", "Ir", "Ir", "Ir", "Ir", "Ir", "Ir", "Ir", "Ir", "Ir", "Ir", "Ir", "Ir", "Ir", "Ir", "Ir", "Ir", "Ir", "Ir", "Ir", "Ir", "Ir", "Ir", "Ir", "Ir", "Ir", "Ir", "Ir", "Ir", "Ir", "Ir", "Ir", "Ir", "Ir", "Ir", "Ir", "Ir", "Ir", "Ir", "Ir", "Ir", "Ir", "Ir", "Ir", "Ir", "Ir", "Ir", "Ir"], "positions_angstrom": [[4.372, 0.128, 5.5], [4.372, 7.49, 5.5], [4.372, 3.552, 5.5], [4.372, 10.914, 5.5], [2.663, 5.521, 6.019], [2.663, 12.883, 6.019], [0.112, 1.84, 6.329], [0.112, 9.202, 6.329], [2.821, 14.673, 6.464], [2.821, 7.311, 6.464], [2.821, 3.731, 6.464], [2.821, 11.093, 6.464], [5.104, 5.521, 6.278], [5.104, 12.883, 6.278], [2.458, 1.84, 6.543], [2.458, 9.202, 6.543], [1.14, 3.955, 7.418], [1.14, 11.317, 7.418], [1.14, 7.088, 7.418], [1.14, 14.45, 7.418], [3.743, 7.078, 8.01], [3.743, 14.44, 8.01], [3.744, 3.965, 8.01], [3.744, 11.327, 8.01], [5.176, 1.84, 8.546], [5.176, 9.202, 8.546], [2.369, 5.521, 8.914], [2.369, 12.883, 8.914], [0.015, 14.723, 8.976], [0.015, 7.361, 8.976], [0.015, 3.682, 8.976], [0.015, 11.044, 8.976], [2.898, 1.84, 9.026], [2.898, 9.202, 9.026], [0.138, 5.521, 9.398], [0.138, 12.884, 9.398], [1.557, 3.358, 10.051], [1.557, 10.72, 10.051], [1.557, 0.323, 10.051], [1.557, 7.685, 10.051], [4.216, 0.316, 10.541], [4.215, 7.692, 10.529], [4.215, 3.351, 10.53], [4.216, 10.727, 10.541], [2.805, 5.521, 11.146], [2.775, 12.884, 11.137], [0.272, 1.858, 11.508], [0.272, 9.184, 11.506], [2.634, 14.716, 11.59], [2.671, 7.353, 11.601], [2.671, 3.689, 11.602], [2.634, 11.052, 11.589], [5.055, 5.521, 11.622], [5.0, 12.884, 11.568], [2.526, 1.834, 12.014], [2.526, 9.209, 12.013], [1.101, 3.992, 12.585], [1.042, 11.395, 12.576], [1.102, 7.05, 12.585], [1.042, 14.373, 12.577], [3.815, 7.023, 13.171], [3.693, 14.405, 13.181], [3.815, 4.02, 13.173], [3.692, 11.362, 13.181], [5.116, 1.835, 13.75], [5.115, 9.208, 13.746], [2.506, 5.522, 14.297], [2.361, 12.883, 14.316], [-0.001, 14.7, 14.046], [0.115, 7.36, 14.121], [0.115, 3.684, 14.122], [-0.002, 11.066, 14.044], [2.909, 1.792, 14.247], [2.909, 9.25, 14.244], [0.24, 5.521, 14.674], [-0.064, 12.883, 14.669], [1.722, 3.419, 14.979], [1.467, 10.783, 15.012], [1.472, 0.26, 15.013], [1.722, 7.626, 14.978], [-0.558, 3.062, 17.013], [2.109, 3.149, 16.986], [0.741, 5.527, 16.997], [-0.562, 7.948, 17.009], [3.465, 5.516, 17.066], [2.099, 7.924, 16.986], [0.946, 10.477, 16.993], [-0.412, 12.908, 16.92], [3.602, 10.441, 17.033], [2.264, 12.856, 17.132], [0.953, 0.57, 16.993], [3.619, 0.588, 17.021], [-0.429, 1.439, 19.168], [2.212, 1.483, 19.154], [0.821, 3.916, 19.182], [-0.492, 6.394, 19.214], [3.477, 3.895, 19.191], [2.146, 6.355, 19.186], [0.833, 8.836, 19.144], [-0.429, 11.292, 19.174], [3.474, 8.814, 19.17], [2.215, 11.237, 19.217], [0.881, 13.738, 19.196], [3.564, 13.725, 19.205], [-0.472, -0.139, 21.358], [2.184, -0.139, 21.358], [0.856, 2.315, 21.358], [-0.472, 4.769, 21.358], [3.511, 2.315, 21.358], [2.184, 4.769, 21.358], [0.856, 7.223, 21.358], [-0.472, 9.677, 21.358], [3.511, 7.223, 21.358], [2.184, 9.677, 21.358], [0.856, 12.131, 21.358], [3.511, 12.131, 21.358], [-0.472, 3.133, 23.572], [2.184, 3.133, 23.572], [0.856, 5.587, 23.572], [-0.472, 8.041, 23.572], [3.511, 5.587, 23.572], [2.184, 8.041, 23.572], [0.856, 10.495, 23.572], [-0.472, 12.949, 23.572], [3.511, 10.495, 23.572], [2.184, 12.949, 23.572], [0.856, 0.679, 23.572], [3.511, 0.679, 23.572]]}, "run_times": ["search of a film's placings with PET-MAD (128 atoms): 90 s on 16 vCPUs (AMD EPYC).", "r²SCAN+rVV10 relaxation of a slab, 5 runs (48 to 128 atoms): 36 to 1,075 s each on 16 vCPUs (AMD EPYC, Intel Xeon).", "r²SCAN+rVV10 levels of a slab (128 atoms): 113 s on 16 vCPUs (AMD EPYC)."]}